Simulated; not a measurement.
{"formula": "Y4TiO4Se4", "space_group": "C2/m", "property": "point defect", "of": {"defect": "O vacancy", "site": ["O", "4i", 0.3173, 0, 0.59]}, "method": {"name": "HSE06 supercell at one k-point, with the atoms held where r²SCAN left them after a search in PBEsol, and corrected for its size", "program": "VASP 6.6.1, with our DFT code for the band gap and the permittivities, our DFT code for the step to the valence-band top, and pydefect 0.10.1 for the correction", "known_error": "Seven anion vacancies' levels were 0.5 eV from measured ones on average. Any check of this hybrid's levels against measurement, here or in the notes, used r²SCAN's step from the supercell's highest filled level to the valence-band top. None was repeated with the hybrid's own step, which is used here. That step is calculated in our DFT code, and is taken to be the same in VASP."}, "notes": ["Charges from +2 to 0 were calculated, in a supercell of 52 atoms whose images lie 9.6 Å apart. There, at one mean-value k-point, away from Γ, VASP relaxed six defect structures with PBEsol, and then, with r²SCAN, the best at each charge that the defect held. A relaxation stops, often at its first step in the second functional, once it is predicted to gain under 4 meV more in the first or 8 meV in the second, and that gain is counted. One that runs out of steps may have up to 50 meV left. The size correction (after Kumagai and Oba) uses a static permittivity taken as 15 to over 200 by axis. In our DFT code's perturbation theory with r²SCAN a polar vibration is imaginary, at 120i cm⁻¹, so the crystal has no static permittivity of its own, and that vibration is taken as real and very soft. Of two sites it is on the one that is lowest at a charge of +2, by 0.41 eV in PBEsol. Its other charges were started only there, and on another site its levels may differ."], "caution": "Some of these results are doubtful; see the notes after them.", "structure": {"cell": {"a": 15.686, "b": 3.719, "c": 9.623, "beta": 117.78}, "sites": [["Y", "4i", 0.2227, 0, 0.3284], ["Y", "4i", 0.4745, 0, 0.6688], ["Ti", "2a", 0, 0, 0], ["O", "4i", 0.0519, 0, 0.2223], ["O", "4i", 0.3173, 0, 0.59], ["Se", "4i", 0.1162, 0, 0.6332], ["Se", "4i", 0.3774, 0, 0.9837]], "relaxed_in": "r²SCAN", "starting_structure": "a guess, made by putting other elements into another crystal's structure, and relaxing or resizing it with learned potentials"}, "values": {"host_band_gap_eV": 1.19, "stable_charges": [2, 1, 0], "further_charges_may_be_stable": true, "transition_levels": [{"charges": "+2/+1", "above_valence_band_eV": null, "below_conduction_band_eV": null}, {"charges": "+1/0", "above_valence_band_eV": null, "below_conduction_band_eV": null}]}, "ground_state": {"method": "r²SCAN", "program": "our DFT code", "energy_above_hull_meV_per_atom": 0, "magnetic_order": "none"}, "notes_on_the_results": {"notes": ["By its imaginary polar vibration the perfect crystal would distort at 0 K, and these numbers are for the undistorted form.", "VASP then ran HSE06 on two of the defect's structures and on the perfect cell, with the atoms held. Those are the states that were stable in r²SCAN or might become so, and the hybrid hasn't tested any other charge. The valence-band top is the perfect cell's highest level, moved by HSE06's own step from its k-point to the true top, and the gap of 1.2 eV is HSE06's by our DFT code. The step from the perfect cell's highest filled level to the valence-band top is 0.30 eV, by two HSE06 runs in our DFT code on r²SCAN's structures: the perfect supercell at its one k-point, and the crystal's own cell on a k-mesh. Having only one k-point shifts that level, usually downwards through the exact exchange, and counting the step from it cancels that error.", "A carrier is widely spread in the hybrid. In so small a cell its exchange with itself and the size correction then make its level too deep, so that isn't settled.", "As the Fermi level rises through the gap, the defect's charge goes from +2 to +1, then 0. (+2/+1) isn't settled, and came out 0.93 eV above the valence-band top and 0.26 eV below the conduction-band bottom. (+1/0) isn't settled: at a charge of 0, a further electron may well be held like the one before it, but this method can't show by how much. It isn't known whether the defect can turn negative.", "Counting from the valence-band top, the study from r²SCAN's energies, in the same gap, has (+2/+1) shallow, about 0.013 eV from the conduction-band bottom by a hydrogen-like model; (+1/0) shallow, under 0.01 eV from the conduction-band bottom by a hydrogen-like model.", "At a charge of +2, its 4 nearest Y (at first 2.22 to 2.25 Å away) move about 0.25 Å outwards. At a charge of +1, with one unpaired electron and 53% of the atoms' spin on one Ti, its 4 nearest Y (at first 2.22 to 2.25 Å away) move about 0.25 Å outwards.", "At a charge of +1 a carrier has a wide orbital, which in so small a cell gains up to 0.13 eV too much by exchange with itself, so it may be bound that much less.", "The remaining notes are on the crystal's structure and ground state.", "At its size, the gap in r²SCAN is typically 20 to 40% too narrow, by our tests, and can be under half the real one."]}, "run_times": {"this_property": ["Our DFT code, r²SCAN single point (13 atoms, 48 k-points): 14 s on 4 vCPUs (AMD EPYC).", "Our DFT code, HSE06 single point with band energies (13 atoms, 81 k-points, bands at 5 k-points): 4.1 min on 16 vCPUs (AMD EPYC).", "Our DFT code, r²SCAN single point with band energies (13 atoms, 81 k-points, bands at 4 k-points): 12 s on 4 vCPUs (AMD EPYC).", "Our DFT code, r²SCAN DFPT Γ-point phonons, permittivity and Born charges with their ground state (13 atoms, 160 k-points, 810-point k-mesh for the density and further k-points of its own for the field's response): 7.6 min on 16 vCPUs (AMD EPYC).", "pydefect, finite-size charge corrections, 7 runs: 2 to 4 s each on 4 vCPUs (AMD EPYC), summing to 19 s.", "Our DFT code, HSE06 single point of the perfect supercell for the step to the valence-band top (52 atoms, 1 k-point): 49 s on 16 vCPUs (Intel Xeon).", "Our DFT code, HSE06 single point with band edges for the step to the valence-band top (13 atoms, 84 k-points): 90 s on 16 vCPUs (Intel Xeon).", "Its runs, timed or not, include those on the perfect crystal, and the semilocal search for the defect's structures."]}}